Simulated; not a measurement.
{"formula": "AgInS2", "space_group": "I-42d", "property": "pair of antisites", "of": {"defect": "Ag and In on each other's sites", "charge": 0}, "method": {"name": "r²SCAN supercell, relaxed in a fixed cell", "program": "dft", "known_error": "It wasn't checked against measurement; in seven tests a larger cell changed it by up to 0.34 eV, and may change it by more where the two atoms aren't neighbours or leave their sites."}, "notes": ["Two nearby atoms of unlike elements, from among Ag and In, were exchanged in a supercell of 64 atoms that repeats every 11.8 Å, and all atoms were relaxed in the fixed cell.", "Only the neutral defect was calculated, though in a crystal with a gap a charged one may cost less.", "The remaining notes are on the crystal's structure and ground state.", "r²SCAN puts Cu's and Ag's filled d levels too high, so such a compound's gap is typically 0.6 to 1.1 eV too narrow, and can close."], "structure": {"cell": {"a": 5.898, "c": 11.327}, "sites": [["Ag", "4a", 0, 0, 0], ["In", "4b", 0, 0, 0.5], ["S", "8d", 0.2619, 0.25, 0.125]], "relaxed_in": "r²SCAN", "starting_structure": "a measured one from the Crystallography Open Database"}, "values": {"energy_to_exchange_two_nearby_atoms_eV": 1.24}, "ground_state": {"method": "r²SCAN", "program": "dft", "energy_above_hull_meV_per_atom": 0, "magnetic_order": "none"}, "notes_on_the_results": {"notes": ["The cheapest pair is Ag–In (4.17 Å), whose exchange takes 1.24 eV.", "The mean distance to the atoms that were nearest to each site goes from 2.56 to 2.51 Å with In on Ag's site and from 2.48 to 2.53 Å with Ag on In's site.", "The crystal's gap in r²SCAN is 0.82 eV, and the swap leaves 4.0 electrons in it, about 0.2 eV above the valence band.", "A learned potential (PET-OMat) gave DFT its first guesses, and found no other low minimum by pushing the atoms around this pair, leaving aside any in which it goes back. Also relaxed: Ag–In (4.09 Å), at the same energy."]}, "run_times": {"this_property": ["The learned potential PET-OMat, relaxations of a supercell with an antisite pair (64 atoms, 2 defect positions): 28 s on 16 vCPUs (AMD EPYC).", "r²SCAN relaxation in a fixed cell, 3 runs (64 atoms, 9 k-points, 4 steps): 3.5 to 8.8 min each on 16 vCPUs, summing to 16 min.", "r²SCAN single point, 6 runs (64 atoms): from 2.1 min (32 k-points) to 3.9 min (9 k-points, spin-polarised) on 16 vCPUs (AMD EPYC), summing to 18 min.", "r²SCAN single point (8 atoms, 72 k-points): 3 s on 4 vCPUs (AMD EPYC).", "Together these used 9.2 vCPU-hours.", "Its runs, timed or not, include those on the perfect crystal."]}}